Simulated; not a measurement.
{"material": "amorphous HfMgO₃ on monolayer MoTe₂", "family": "amorphous insulators on monolayer channels", "design": {"channel": "MoTe2", "host": "Hf", "guest": "Mg", "share": 0.5, "nitrogen": 0}, "what": "one periodic stack of amorphous HfMgO₃ and monolayer MoTe₂, with two interfaces", "formula": "Hf30Mg30Mo12H8O94Te24", "method": "A stack is periodic, with one perfect trigonal prismatic sheet of 12 formula units between the two faces of a film of the insulator. The film was melted and quenched alone by the learned potential PET-MAD, with every mass set to 25 u, and four hydrogens on each face, which extra anions balance (two H₂O in an oxide). Restraints kept it within 21 Å, the anions apart, and each hydrogen on an anion near its face. That potential, with D3's dispersion, laid the sheet on the film and set the stack's height. Then r²SCAN+rVV10 relaxed its atoms for up to about eight steps at Γ, and r²SCAN at one other k-point lined up the sheet and the film's middle by the potentials at their atoms. The insulator's edges are medians over 6 cells of the glass alone, which PET-MAD quenched and r²SCAN relaxed. They are from PBE0 with 1/ε∞ of exact exchange, in one snapshot of PET-MAD's zero-point and 300 K vibrations. The sheet is cut from the 2H crystal, as r²SCAN+rVV10 relaxes that. Its edges are the free sheet's in HSE06, each moved as spin–orbit coupling moves r²SCAN's. The code is our DFT code, but for the crystal, the spin–orbit shifts and the glass's ε∞, which are VASP's.", "check_against_measurements": {"summary": "This method failed its check, against 20 barriers for holes by photoemission on MoS₂ and WS₂ of one or more layers. A change of insulator was 1.31 eV off (root mean square), where 0.5 was allowed and predicting no change gives 1.28. The values were 1.0 eV off, and the worst, one each of TiO₂ and ZnO, 2.5 eV. Three changes of channel on silica were 0.95 eV off, against 0.57. Six conduction edges by internal photoemission were from 0.4 eV too low to 1.4 eV too high. These figures are from before hydrogen was tethered to the anions in the melt. The channel's gap, which the barrier for electrons subtracts, is unchecked, as are the density, the permittivity and the bonds.", "properties": {}}, "caveats": ["The barriers rest on the dipoles of the film's faces, which the potential and the assumed amount of hydrogen set, and the standard errors leave that out. The potential feels no long-range field, and nothing keeps a film unpolarised. So a stack's barriers are for the film's middle, between faces whose own can differ by 2 eV. An insulator that is grown on a sheet may meet it quite differently, and its screening of the sheet's gap isn't included.", "A stack has a gap if r²SCAN gives it over 0.3 eV at its one k-point. The others are averaged in, and the mean is unsound if they are the majority.", "By our own rule, a cell is partly crystallised if its cations' strongest Bragg peak is over half a perfect crystal's. Glassy ones have 0.15 to 0.4 of it, and some lie between.", "The hybrid's gaps of these glasses can miss those of real films by about 2 eV either way. Silica's is 9.9 eV against a measured 8.9 (Afanas'ev and Stesmans, 2000).", "The quick quench leaves defects in some films, such as molecules of water, or silicon with under four anions."], "this_stack": {"electron_barrier_ev": 2.3, "hole_barrier_ev": 2.492, "r2scan_gap_at_one_k_point_ev": 1.474}, "mean_of_all_stacks": {"electron_barrier_ev": 2.432, "hole_barrier_ev": 2.361, "percent_with_a_gap": 100.0}, "partly_crystallised": false, "strongest_bragg_peak_of_the_cations": 0.279, "closest_pair_across_without_hydrogen": {"atoms": "Te–O", "angstrom": 2.92}, "hydrogens_on_no_anion": 0, "oxygens_with_two_or_more_hydrogens": 0, "quench_ps": 15.0, "structure_from_learned_potential": {"lattice_angstrom": [[12.271, 0.0, 0.0], [-6.135, 10.627, 0.0], [0.0, 0.0, 24.824]], "sites_fractional": [["Mo", 0.1509, 0.6425, 0.0755], ["Te", 0.8134, 0.3071, 0.0045], ["Te", 0.8161, 0.31, 0.1485], ["Mo", 0.3158, 0.9747, 0.076], ["Te", 0.983, 0.6413, 0.0029], ["Te", 0.9842, 0.6424, 0.1468], ["Mo", 0.148, 0.1423, 0.0756], ["Te", 0.8168, 0.8101, 0.0027], ["Te", 0.8153, 0.8083, 0.1468], ["Mo", 0.3168, 0.4758, 0.0756], ["Te", 0.9822, 0.1428, 0.003], ["Te", 0.9819, 0.1426, 0.1482], ["Mo", 0.482, 0.8088, 0.0759], ["Te", 0.1507, 0.4754, 0.004], ["Te", 0.1495, 0.4752, 0.1479], ["Mo", 0.4769, 0.3045, 0.0728], ["Te", 0.1496, 0.9758, 0.0032], ["Te", 0.1482, 0.9745, 0.148], ["Mo", 0.6482, 0.6436, 0.0743], ["Te", 0.3119, 0.308, 0.002], ["Te", 0.3148, 0.3084, 0.1472], ["Mo", 0.8164, 0.9767, 0.0754], ["Te", 0.4814, 0.6428, 0.0025], ["Te", 0.4832, 0.6425, 0.1481], ["Mo", 0.6482, 0.1423, 0.0763], ["Te", 0.3161, 0.809, 0.0032], ["Te", 0.3163, 0.8082, 0.1489], ["Mo", 0.8157, 0.4752, 0.0754], ["Te", 0.4812, 0.1388, 0.0024], ["Te", 0.4818, 0.1443, 0.1476], ["Mo", 0.9829, 0.8088, 0.0751], ["Te", 0.6484, 0.4751, 0.0023], ["Te", 0.6417, 0.4712, 0.1432], ["Mo", 0.9822, 0.309, 0.076], ["Te", 0.6486, 0.9757, 0.0037], ["Te", 0.6498, 0.9759, 0.1481], ["O", 0.2046, 0.7645, 0.7643], ["Hf", 0.1937, 0.1223, 0.6246], ["Hf", 0.6476, 0.5138, 0.4827], ["Mg", 0.0161, 0.3276, 0.8338], ["Hf", 0.3572, 0.8448, 0.3126], ["Hf", 0.3913, 0.634, 0.6794], ["O", 0.867, 0.5378, 0.826], ["Hf", 0.2578, 0.9976, 0.4189], ["O", 0.1177, 0.1228, 0.5531], ["O", 0.8297, 0.6272, 0.4561], ["Mg", 0.3488, 0.3006, 0.4305], ["Mg", 0.6742, 0.0365, 0.3629], ["O", 0.5469, 0.369, 0.4213], ["Mg", 0.6744, 0.8635, 0.6825], ["O", 0.412, 0.7581, 0.743], ["Mg", 0.6165, 0.7006, 0.5862], ["Mg", 0.3894, 0.176, 0.5267], ["O", 0.0837, 0.9065, 0.3939], ["O", 0.5764, 0.6966, 0.7191], ["O", 0.4918, 0.1266, 0.479], ["O", 0.252, 0.3514, 0.4811], ["O", 0.8071, 0.3915, 0.4033], ["O", 0.7638, 0.8643, 0.6075], ["Mg", 0.8517, 0.4356, 0.6541], ["Hf", 0.6902, 0.1635, 0.7513], ["Mg", 0.9388, 0.9609, 0.5673], ["Hf", 0.9016, 0.4409, 0.7691], ["O", 0.8732, 0.0856, 0.3559], ["O", 0.6354, 0.5903, 0.3181], ["O", 0.5178, 0.0841, 0.7022], ["O", 0.073, 0.4985, 0.7972], ["Hf", 0.1034, 0.5364, 0.5655], ["O", 0.351, 0.1521, 0.3651], ["O", 0.9495, 0.4014, 0.6058], ["O", 0.0234, 0.7575, 0.6284], ["O", 0.2617, 0.1312, 0.4689], ["O", 0.2581, 0.6877, 0.3567], ["O", 0.1655, 0.3113, 0.8285], ["O", 0.3329, 0.0147, 0.7822], ["O", 0.6509, 0.8716, 0.3971], ["O", 0.5616, 0.952, 0.2995], ["Mg", 0.1863, 0.9371, 0.2719], ["Hf", 0.2502, 0.2382, 0.3186], ["Hf", 0.9127, 0.516, 0.4626], ["O", 0.1825, 0.7795, 0.2852], ["O", 0.3315, 0.4829, 0.7267], ["O", 0.2111, 0.616, 0.6873], ["Hf", 0.1295, 0.7221, 0.6881], ["Mg", 0.7475, 0.0007, 0.5765], ["Mg", 0.8077, 0.9783, 0.7816], ["Mg", 0.6904, 0.2908, 0.563], ["O", 0.2165, 0.7301, 0.5843], ["O", 0.9782, 0.8411, 0.5311], ["O", 0.7765, 0.6037, 0.2366], ["Mg", 0.3832, 0.9018, 0.739], ["Mg", 0.9564, 0.094, 0.6872], ["O", 0.6466, 0.3354, 0.2785], ["O", 0.6865, 0.849, 0.8301], ["O", 0.1257, 0.3682, 0.5577], ["O", 0.6565, 0.9101, 0.5082], ["Mg", 0.33, 0.4287, 0.8007], ["Hf", 0.5698, 0.0198, 0.5035], ["O", 0.5953, 0.6165, 0.4367], ["O", 0.5246, 0.3829, 0.6898], ["O", 0.9032, 0.0837, 0.5238], ["O", 0.353, 0.4018, 0.3646], ["O", 0.8874, 0.1391, 0.6263], ["Hf", 0.5463, 0.7484, 0.4559], ["O", 0.5901, 0.2302, 0.7877], ["Mg", 0.8478, 0.6296, 0.5877], ["O", 0.6894, 0.1089, 0.4395], ["O", 0.3358, 0.1358, 0.6748], ["O", 0.4644, 0.6985, 0.31], ["Hf", 0.2634, 0.7252, 0.4364], ["O", 0.4721, 0.6461, 0.5303], ["O", 0.7238, 0.1528, 0.5519], ["O", 0.1354, 0.4529, 0.3861], ["O", 0.6796, 0.996, 0.7395], ["O", 0.9595, 0.5591, 0.7058], ["Mg", 0.6035, 0.464, 0.2617], ["O", 0.1252, 0.2838, 0.2962], ["O", 0.1915, 0.5359, 0.2811], ["O", 0.1223, 0.0446, 0.2979], ["O", 0.6042, 0.1739, 0.3561], ["Mg", 0.339, 0.343, 0.6927], ["O", 0.943, 0.9769, 0.4403], ["O", 0.2099, 0.8545, 0.4785], ["O", 0.4714, 0.3876, 0.5276], ["O", 0.8408, 0.2671, 0.8029], ["O", 0.018, 0.9814, 0.6397], ["Mg", 0.033, 0.5923, 0.8662], ["Hf", 0.982, 0.9909, 0.3565], ["O", 0.2934, 0.8853, 0.6699], ["Mg", 0.8244, 0.6657, 0.3104], ["O", 0.2598, 0.0139, 0.5803], ["O", 0.7159, 0.3865, 0.4965], ["Hf", 0.6369, 0.2571, 0.428], ["Mg", 0.8111, 0.0326, 0.4505], ["O", 0.6827, 0.5923, 0.5557], ["Mg", 0.1293, 0.4179, 0.4635], ["O", 0.3745, 0.0118, 0.2761], ["Mg", 0.3106, 0.5501, 0.3509], ["Hf", 0.9353, 0.2501, 0.5632], ["O", 0.7898, 0.3133, 0.708], ["O", 0.0667, 0.6218, 0.4174], ["O", 0.0031, 0.43, 0.8941], ["Hf", 0.9185, 0.8188, 0.6817], ["O", 0.1508, 0.1914, 0.6954], ["O", 0.9614, 0.1349, 0.7677], ["Hf", 0.0869, 0.1512, 0.4749], ["O", 0.511, 0.2213, 0.589], ["Hf", 0.3274, 0.4428, 0.5539], ["O", 0.7762, 0.6538, 0.6624], ["O", 0.8431, 0.8281, 0.332], ["Hf", 0.0159, 0.2754, 0.3578], ["O", 0.3859, 0.6535, 0.4202], ["O", 0.4971, 0.5438, 0.6279], ["Hf", 0.4352, 0.1852, 0.7485], ["Mg", 0.6122, 0.5709, 0.6962], ["O", 0.0324, 0.811, 0.7362], ["O", 0.9184, 0.5761, 0.3189], ["O", 0.511, 0.7831, 0.6265], ["O", 0.7303, 0.4375, 0.6076], ["O", 0.4286, 0.8338, 0.4852], ["Mg", 0.7975, 0.39, 0.3217], ["Mg", 0.5324, 0.4958, 0.3748], ["O", 0.3408, 0.276, 0.7727], ["Hf", 0.125, 0.8248, 0.554], ["O", 0.9762, 0.4131, 0.5025], ["Mg", 0.652, 0.7611, 0.3354], ["Mg", 0.9462, 0.8144, 0.453], ["Mg", 0.2395, 0.6231, 0.7691], ["Mg", 0.5349, 0.7454, 0.7874], ["O", 0.2929, 0.5699, 0.5997], ["Hf", 0.4826, 0.1865, 0.3042], ["O", 0.3914, 0.6002, 0.8291], ["Hf", 0.1488, 0.8801, 0.8028], ["O", 0.8423, 0.9093, 0.7173], ["O", 0.4709, 0.9558, 0.5761], ["O", 0.2202, 0.5983, 0.4993], ["O", 0.3197, 0.3142, 0.6099], ["O", 0.4135, 0.2973, 0.2753], ["Hf", 0.1347, 0.1691, 0.7805], ["Hf", 0.0726, 0.5648, 0.3333], ["Hf", 0.3911, 0.7521, 0.5642], ["O", 0.3506, 0.91, 0.3868], ["O", 0.9976, 0.2378, 0.4439], ["O", 0.1366, 0.1745, 0.3888], ["O", 0.0991, 0.7695, 0.8637], ["Hf", 0.5507, 0.4088, 0.6072], ["O", 0.993, 0.6214, 0.5389], ["O", 0.9438, 0.3683, 0.3196], ["O", 0.103, 0.0142, 0.815], ["Hf", 0.4138, 0.0424, 0.6324], ["H", 0.832, 0.5726, 0.2272], ["H", 0.4578, 0.6734, 0.2728], ["H", 0.1537, 0.4515, 0.2668], ["H", 0.5866, 0.003, 0.2674], ["H", 0.7027, 0.8264, 0.8648], ["H", 0.8648, 0.6131, 0.8179], ["H", 0.3852, 0.6079, 0.8674], ["H", 0.9454, 0.3883, 0.9232]]}, "structure_after_r2scan": {"lattice_angstrom": [[12.271, 0.0, 0.0], [-6.135, 10.627, 0.0], [0.0, 0.0, 24.824]], "sites_fractional": [["Mo", 0.131, 0.6011, 0.0728], ["Te", 0.7939, 0.2644, 0.9997], ["Te", 0.7943, 0.2645, 0.1457], ["Mo", 0.2988, 0.93, 0.0728], ["Te", 0.9627, 0.5993, 0.0005], ["Te", 0.9633, 0.5975, 0.1449], ["Mo", 0.127, 0.1017, 0.0722], ["Te", 0.7963, 0.7657, 0.9983], ["Te", 0.7942, 0.7683, 0.1454], ["Mo", 0.2995, 0.4298, 0.0731], ["Te", 0.9624, 0.1, 0.9981], ["Te", 0.9599, 0.0976, 0.1454], ["Mo", 0.4574, 0.761, 0.0726], ["Te", 0.1317, 0.4313, 0.002], ["Te", 0.1287, 0.4298, 0.1439], ["Mo", 0.4527, 0.257, 0.0707], ["Te", 0.1281, 0.931, 0.0017], ["Te", 0.1288, 0.9319, 0.1438], ["Mo", 0.6292, 0.6043, 0.0718], ["Te", 0.2918, 0.2635, 0.998], ["Te", 0.2927, 0.2619, 0.1457], ["Mo", 0.7989, 0.933, 0.0707], ["Te", 0.4608, 0.5978, 0.9995], ["Te", 0.4628, 0.5983, 0.1459], ["Mo", 0.6273, 0.1017, 0.0717], ["Te", 0.2948, 0.7639, 0.999], ["Te", 0.2962, 0.7643, 0.1467], ["Mo", 0.7974, 0.4308, 0.0724], ["Te", 0.4591, 0.0951, 0.9981], ["Te", 0.4623, 0.0991, 0.145], ["Mo", 0.9571, 0.7619, 0.0732], ["Te", 0.6267, 0.4309, 0.0011], ["Te", 0.6217, 0.428, 0.1401], ["Mo", 0.9584, 0.2618, 0.0722], ["Te", 0.6265, 0.9308, 0.0007], ["Te", 0.6293, 0.9324, 0.1426], ["O", 0.2074, 0.772, 0.7643], ["Hf", 0.199, 0.133, 0.6259], ["Hf", 0.6517, 0.5244, 0.4834], ["Mg", 0.0208, 0.3344, 0.8337], ["Hf", 0.363, 0.8511, 0.3138], ["Hf", 0.3979, 0.642, 0.6807], ["O", 0.8711, 0.547, 0.8269], ["Hf", 0.2627, 0.0055, 0.4198], ["O", 0.1256, 0.1341, 0.5537], ["O", 0.8342, 0.6375, 0.457], ["Mg", 0.3494, 0.3063, 0.4279], ["Mg", 0.6755, 0.047, 0.364], ["O", 0.5503, 0.3794, 0.4217], ["Mg", 0.6812, 0.8759, 0.6834], ["O", 0.4129, 0.7572, 0.7494], ["Mg", 0.6214, 0.7111, 0.5872], ["Mg", 0.393, 0.1881, 0.5272], ["O", 0.0899, 0.9183, 0.3936], ["O", 0.5841, 0.7092, 0.7195], ["O", 0.4949, 0.1367, 0.48], ["O", 0.257, 0.3599, 0.4811], ["O", 0.8099, 0.4016, 0.4032], ["O", 0.7689, 0.8754, 0.6084], ["Mg", 0.8583, 0.4495, 0.6548], ["Hf", 0.6948, 0.1755, 0.752], ["Mg", 0.9453, 0.9728, 0.5684], ["Hf", 0.9066, 0.4519, 0.7695], ["O", 0.8782, 0.098, 0.3572], ["O", 0.6335, 0.6013, 0.3163], ["O", 0.5273, 0.1008, 0.7016], ["O", 0.077, 0.5072, 0.7994], ["Hf", 0.1086, 0.5467, 0.5663], ["O", 0.3527, 0.1628, 0.3659], ["O", 0.9556, 0.4129, 0.607], ["O", 0.0293, 0.7703, 0.6288], ["O", 0.2643, 0.1389, 0.4689], ["O", 0.2621, 0.6964, 0.3581], ["O", 0.1741, 0.3227, 0.8303], ["O", 0.3383, 0.0199, 0.7833], ["O", 0.6496, 0.8806, 0.3957], ["O", 0.5661, 0.9646, 0.2991], ["Mg", 0.1852, 0.9396, 0.2748], ["Hf", 0.2508, 0.2472, 0.3175], ["Hf", 0.9165, 0.5255, 0.4631], ["O", 0.183, 0.7816, 0.2878], ["O", 0.3376, 0.4923, 0.7297], ["O", 0.2182, 0.6284, 0.686], ["Hf", 0.1372, 0.736, 0.6874], ["Mg", 0.7522, 0.0112, 0.5767], ["Mg", 0.8131, 0.9916, 0.7826], ["Mg", 0.6947, 0.3018, 0.5635], ["O", 0.2213, 0.7413, 0.5852], ["O", 0.9833, 0.852, 0.5315], ["O", 0.7661, 0.5981, 0.2332], ["Mg", 0.3886, 0.9053, 0.7414], ["Mg", 0.9629, 0.1061, 0.6886], ["O", 0.6462, 0.3432, 0.2827], ["O", 0.6943, 0.8656, 0.8318], ["O", 0.1305, 0.3784, 0.5572], ["O", 0.6624, 0.9226, 0.508], ["Mg", 0.3432, 0.4359, 0.8038], ["Hf", 0.5738, 0.0303, 0.504], ["O", 0.6008, 0.6284, 0.4375], ["O", 0.5302, 0.3931, 0.6909], ["O", 0.9105, 0.0954, 0.5251], ["O", 0.3577, 0.4124, 0.3631], ["O", 0.8923, 0.1495, 0.6275], ["Hf", 0.5514, 0.7601, 0.4564], ["O", 0.5917, 0.2331, 0.7913], ["Mg", 0.853, 0.6426, 0.5874], ["O", 0.6949, 0.122, 0.4406], ["O", 0.3395, 0.1443, 0.6763], ["O", 0.4629, 0.7151, 0.3084], ["Hf", 0.2667, 0.7332, 0.4374], ["O", 0.4779, 0.659, 0.5313], ["O", 0.7291, 0.1642, 0.5524], ["O", 0.1416, 0.4622, 0.3874], ["O", 0.6848, 0.0082, 0.7396], ["O", 0.9696, 0.5706, 0.707], ["Mg", 0.5957, 0.4648, 0.2619], ["O", 0.1275, 0.2948, 0.2953], ["O", 0.1961, 0.549, 0.2804], ["O", 0.1248, 0.0535, 0.2978], ["O", 0.5997, 0.1767, 0.3585], ["Mg", 0.344, 0.3508, 0.6948], ["O", 0.948, 0.9876, 0.4404], ["O", 0.2136, 0.8637, 0.4788], ["O", 0.4763, 0.3998, 0.5292], ["O", 0.8464, 0.2783, 0.8028], ["O", 0.0235, 0.993, 0.6408], ["Mg", 0.0379, 0.5975, 0.867], ["Hf", 0.9845, 0.0021, 0.3569], ["O", 0.3046, 0.8964, 0.6715], ["Mg", 0.8213, 0.6756, 0.3061], ["O", 0.2641, 0.0229, 0.5816], ["O", 0.7198, 0.397, 0.4969], ["Hf", 0.6403, 0.2673, 0.4286], ["Mg", 0.8233, 0.0552, 0.4507], ["O", 0.6875, 0.6041, 0.5561], ["Mg", 0.1325, 0.4262, 0.4646], ["O", 0.3731, 0.0158, 0.2775], ["Mg", 0.3127, 0.559, 0.3517], ["Hf", 0.9392, 0.261, 0.5644], ["O", 0.7913, 0.3281, 0.7094], ["O", 0.0687, 0.6309, 0.4167], ["O", 0.9978, 0.4308, 0.8962], ["Hf", 0.9243, 0.8302, 0.6827], ["O", 0.1563, 0.202, 0.6972], ["O", 0.9684, 0.1487, 0.7702], ["Hf", 0.0933, 0.1621, 0.4757], ["O", 0.5149, 0.2325, 0.5897], ["Hf", 0.3315, 0.4518, 0.5545], ["O", 0.7822, 0.6643, 0.6637], ["O", 0.8457, 0.8404, 0.33], ["Hf", 0.0212, 0.2907, 0.3574], ["O", 0.3911, 0.664, 0.4208], ["O", 0.5027, 0.5555, 0.6297], ["Hf", 0.4393, 0.1903, 0.7499], ["Mg", 0.6184, 0.5817, 0.698], ["O", 0.0394, 0.8239, 0.7366], ["O", 0.92, 0.5913, 0.317], ["O", 0.5146, 0.7936, 0.629], ["O", 0.7363, 0.4495, 0.6078], ["O", 0.4323, 0.8439, 0.4865], ["Mg", 0.8031, 0.4053, 0.3224], ["Mg", 0.5371, 0.5081, 0.3754], ["O", 0.3459, 0.2817, 0.7739], ["Hf", 0.1301, 0.8357, 0.5541], ["O", 0.979, 0.4223, 0.5032], ["Mg", 0.6529, 0.7742, 0.3337], ["Mg", 0.9514, 0.8246, 0.4532], ["Mg", 0.2345, 0.6268, 0.7657], ["Mg", 0.5442, 0.7484, 0.7904], ["O", 0.2984, 0.5792, 0.6004], ["Hf", 0.4812, 0.1914, 0.3061], ["O", 0.4452, 0.5984, 0.8368], ["Hf", 0.1539, 0.8883, 0.8038], ["O", 0.8492, 0.9213, 0.7189], ["O", 0.4789, 0.9675, 0.5774], ["O", 0.2234, 0.607, 0.4997], ["O", 0.3241, 0.3252, 0.6116], ["O", 0.4125, 0.3007, 0.2735], ["Hf", 0.1411, 0.1797, 0.7822], ["Hf", 0.078, 0.5849, 0.3312], ["Hf", 0.3966, 0.7632, 0.5657], ["O", 0.3562, 0.9188, 0.3875], ["O", 0.0007, 0.2463, 0.4444], ["O", 0.1411, 0.1867, 0.3885], ["O", 0.1039, 0.7756, 0.8643], ["Hf", 0.5567, 0.4204, 0.6086], ["O", 0.9987, 0.6325, 0.5388], ["O", 0.9509, 0.3858, 0.3193], ["O", 0.1098, 0.0241, 0.8158], ["Hf", 0.4205, 0.0541, 0.633], ["H", 0.8192, 0.562, 0.2273], ["H", 0.4517, 0.684, 0.2718], ["H", 0.1569, 0.4647, 0.2659], ["H", 0.5885, 0.0186, 0.268], ["H", 0.7088, 0.8446, 0.8673], ["H", 0.8684, 0.6232, 0.8214], ["H", 0.4571, 0.6053, 0.8752], ["H", 0.9176, 0.3843, 0.9139]]}, "definitions": "The barrier for holes is the channel's valence edge less the insulator's, and that for electrons is the insulator's conduction edge less the channel's. By our own rule, the glass's valence edge passes over one filled level for every 20 anions, which in oxides usually puts it 0.2 to 0.7 eV under the highest, and with nitrogen can put it further. Its conduction edge passes over up to as many empty levels that are spread over fewer than ten atoms.", "run_times": ["r²SCAN and HSE06 on the channel in our DFT code, 2 runs (3 to 12 atoms): 17 to 235 s each on 16 vCPUs (AMD EPYC, Intel Xeon).", "melt, quench and vibrations of the glass with PET-MAD, 6 runs (110 atoms): 1,648 to 2,528 s each on 4 vCPUs (AMD EPYC).", "r²SCAN relaxation of the glass in our DFT code, 6 runs (110 atoms): 123 to 495 s each on 16 vCPUs (AMD EPYC, Intel Xeon).", "levels of the glass in our DFT code, once with HSE06 and twice with dielectric-dependent PBE0, 6 runs (110 atoms): 381 to 506 s each on 16 vCPUs (AMD EPYC).", "melt and quench of the film with PET-MAD, 16 runs (162 atoms): 2,779 to 4,248 s each on 4 vCPUs (AMD EPYC).", "relaxation of the sheet on the film with PET-MAD and D3, 16 runs (198 atoms): 366 to 785 s each on 4 vCPUs (AMD EPYC, Intel Xeon).", "r²SCAN+rVV10 relaxation of the stack in our DFT code, 15 runs (198 atoms): 132 to 308 s each on 16 vCPUs (AMD EPYC, Intel Xeon).", "r²SCAN+rVV10 relaxation of the stack in our DFT code, with no result as it stopped with an error, 2 runs: 454 to 759 s each on 16 vCPUs (AMD EPYC, Intel Xeon)."]}